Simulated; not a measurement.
{"formula": "Ag2Te4O11", "space_group": "P-1", "property": "surface energy and band edges", "of": {"face": "(0 0 1)", "termination": "Ag, with half a plane of Te at 0.12 Å and O at 1.08 Å beneath it as cut"}, "method": {"name": "r²SCAN on a slab, with HSE06 for the band edges that are marked so", "program": "dft", "known_error": "In our tests on ten faces, ionisation energies were on average 0.4 eV off in HSE06 and 0.8 in r²SCAN, and up to 1.1 and 1.7 too low (MgO), and seven faces' affinities 0.3 and 0.4 eV off on average, and up to 0.9 and 1.2; the surface energy is untested."}, "notes": ["The band edges are the crystal's own, and leave out the face's states in the gap.", "The cut isn't flat, but goes round some atoms.", "The cut breaks 17.0 Ag–O (2.48 to 2.82 Å) and 8.5 Te–O (2.17 to 2.28 Å) bonds per nm², for the two new faces together.", "The slab is bare and stoichiometric. A learned potential (PET-OMat) chose its cut and starting positions, from which r²SCAN relaxed it, with its middle held. A reconstruction may have been missed.", "The values leave out spin–orbit coupling.", "The remaining notes are on the crystal's structure and ground state.", "r²SCAN puts Cu's and Ag's filled d levels too high, so such a compound's gap is typically 0.8 to 1.5 eV too narrow, and can close."], "caution": "Some of these results are doubtful; see the notes after them.", "values": {"surface_energy_J_per_m2": 0.66, "ionisation_energy_eV": 4.99, "electron_affinity_eV": 3.13, "ionisation_energy_hse06_eV": 5.57, "electron_affinity_hse06_eV": 2.76, "gap_at_face_eV": 1.65, "empty_surface_states_below_conduction_bottom_eV": 0.21, "tensile_surface_stress_averaged_over_directions_N_per_m": 1.9, "outer_atoms_move_out_from_slab_middle_A": {"Ag": -0.42}}, "structure": {"cell": {"a": 7.303, "b": 7.401, "c": 9.671, "alpha": 95.39, "beta": 93.33, "gamma": 119.51}, "sites": [["Ag", "2i", 0.0106, 0.3239, 0.1489], ["Ag", "2i", 0.2302, 0.2207, 0.4883], ["Te", "2i", -0.0041, 0.181, 0.8285], ["Te", "2i", 0.2247, 0.7145, 0.4985], ["Te", "2i", 0.4862, 0.6876, 0.8102], ["Te", "2i", 0.4892, 0.1921, 0.8135], ["O", "2i", 0.0592, 0.8013, 0.3625], ["O", "2i", 0.079, 0.4402, 0.3991], ["O", "2i", 0.2048, 0.1067, 0.7412], ["O", "2i", 0.2151, 0.5031, 0.8612], ["O", "2i", 0.2324, 0.1339, 0.235], ["O", "2i", 0.2297, 0.7325, 0.123], ["O", "2i", 0.3866, 0.8908, 0.7995], ["O", "2i", 0.3923, 0.1825, 0.9971], ["O", "2i", 0.3938, 0.5932, 0.6152], ["O", "2i", 0.4109, 0.5079, 0.1687], ["O", "2i", 0.4656, 0.8118, 0.3811]], "relaxed_in": "r²SCAN", "starting_structure": "a calculated one from the Materials Project", "slab": {"atoms": 102, "thickness_A": 28.7, "surface_cell": {"a": 7.3, "b": 7.41, "gamma": 60.4}}}, "ground_state": {"method": "r²SCAN", "program": "dft", "energy_above_hull_meV_per_atom": 0, "magnetic_order": "none"}, "notes_on_the_results": {"notes": ["Relaxing moves Ag atoms by up to 2.4 Å, so the values are of a face that has rearranged, and may no longer end as it was cut.", "Another cut of this face gives 0.61 J/m²."]}, "run_times": {"this_property": ["The learned potential PET-OMat, first guess at the structure, which DFT may not use (34 atoms): 17 s on 4 vCPUs (AMD EPYC).", "The learned potential PET-OMat, screening and relaxations of candidate slabs, 3 runs (at most 128 atoms): from 2.5 min (1 face) to 15 min (14 faces) on 16 vCPUs, summing to 21 min.", "r²SCAN relaxation in a fixed cell, 2 runs (68 atoms, 9 k-points, cell with vacuum, 12 steps): 57 to 85 s each on 16 vCPUs (AMD EPYC).", "r²SCAN relaxation in a fixed cell (102 atoms, 9 k-points, cell with vacuum, 7 steps): 5 s on one H100 GPU.", "r²SCAN single point, 5 runs: from 20 s (34 atoms, 3×3×3 k-mesh) to 90 s (102 atoms, 9 k-points, cell with vacuum) on 4 vCPUs, summing to 4.0 min.", "r²SCAN single point (34 atoms, 528 k-points): 1.9 min on 16 vCPUs (AMD EPYC).", "r²SCAN relaxation in a fixed cell, 8 runs (cell with vacuum): from 67 s (68 atoms, 6 k-points, 12 steps) to 6.6 min (102 atoms, 20 k-points, 9 steps) on 16 vCPUs (Intel Xeon), summing to 22 min.", "r²SCAN single point, 13 runs: from 16 s (68 atoms, 9 k-points, cell with vacuum) to 9.2 min (102 atoms, 48 k-points, cell with vacuum) on 16 vCPUs, summing to 18 min.", "r²SCAN single point with band energies, 5 runs: from 16 s (34 atoms, 24 k-points, bands at 1 k-point) to 3.8 min (102 atoms, 48 k-points, bands at 17 k-points, cell with vacuum) on 16 vCPUs, summing to 10 min.", "HSE06 single point with band energies (34 atoms, 24 k-points, bands at 7 k-points): 55 s on 32 vCPUs (Intel Xeon).", "HSE06 single point, 5 runs (68 atoms, cell with vacuum): from 1.8 min (4 k-points) to 7.7 min (9 k-points) on 16 vCPUs, summing to 16 min.", "r²SCAN single point with band energies (102 atoms, 9 k-points, bands at 20 k-points, cell with vacuum): 5 s on one H100 GPU.", "r²SCAN single point with band energies (34 atoms, 18 k-points, bands at 1 k-point): 14 s on 4 vCPUs (Intel Xeon 6975P-C).", "Together these used 25 vCPU-hours and 10 s of an H100.", "These runs were for 5 cuts of its faces together."]}}